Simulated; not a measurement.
{"fragment": "Cl", "formula": "Cl", "covered_by": "O*, 8 in the cell, or 7.5 a nm²", "face": "Rh(211)", "about": "Part of a network of reactions for the thermal atomic layer deposition of Rh on itself. The slab was cut from the crystal at rev-vdW-DF2's lattice (a = 3.811 Å), and is 8.4 Å thick, with its lowest 50% of atoms held. It has (111) terraces three atoms wide, between (100) steps. In rev-vdW-DF2's tests of this slab with Cl, CO and an adatom, a finer k-mesh than the energies' moved an energy of adsorption by up to 0.02 eV (1.3%), a wider cell (where the site was the same) by 0.006 eV (0.4%), and more held layers by 0.03 eV (1.7%), where the percentages are of those energies' mean size. The clean slab has no moment in rev-vdW-DF2, but r²SCAN+rVV10 has a magnetic state that is 2 meV an atom lower, which isn't used.", "method": "Plane-wave PAW DFT in our DFT code. rev-vdW-DF2 made the structures and vibrations, from starts that learned potentials proposed, and r²SCAN+rVV10, optB88-vdW and RPBE are single points on those structures. optB88-vdW is close kin to rev-vdW-DF2, so their agreement shows little. RPBE has no dispersion, so it binds large fragments too weakly, to the slab and to each other. A star marks what is adsorbed. Energies are electronic, with no zero-point energy unless they say so. PET-MAD ran with D3 dispersion. The slab is Rh72, with its lowest 36 atoms held, in a cell of 1.07 nm² by 22.5 Å, with a dipole correction. Its k-mesh is 2×2 shifted for structures and 3×3 for energies, which are extrapolated from a Gaussian smearing of 0.2 eV. Each energy had a search for lower electronic states. rev-vdW-DF2's also tested for a magnet, and the other methods have spin only where it found one. In a bond or a structure the slab's atoms are marked (s) and the layer's (l), and z is from the slab's highest atom under the layer alone. Atoms count as bonded within 1.22 times the sum of their covalent radii plus 0.1 Å, and hollows of different stacking aren't told apart. Wavenumbers are with the slab held still, so by the reduced mass the stretch of a bond to one of its atoms is too low, by up to about half where that atom is much the lighter. The layer is held still too, so the stretch of a heavy atom's bond to one of its light atoms can be several times too low. The layer's copies are spectators, and whatever the equation names is added to them. Every structure has that same count, which stay whole on the slab but are arranged anew, and its energy is taken against the layer alone, as its own search arranged it, which needn't be the lowest way. What is added can squeeze the spectators into the rest of a small cell, which can cost more than on a wide face at this coverage. Only a metal atom that is added, bare or in a complex, may bond to spectators, and not if one of its ligands is their like. Any other bond to one counts as another species, and so as another step. Whether such a layer would form, or last at a process's temperature, isn't tested here.", "the_layer_alone_in_rev-vdW-DF2": {"copies_by_their_bonds": {"O to 3 Rh": 8}}, "known_errors": ["Against 9 binding energies of H, O and small molecules on Ru, Rh and Ir, derived from measurements, the mean absolute error was 0.33 eV (29% of the mean size) in rev-vdW-DF2, 0.49 (43%) in r²SCAN+rVV10, 0.33 (29%) in optB88-vdW and 0.29 (25%) in RPBE. In rev-vdW-DF2, all of them were too strong. RPBE's error is mostly that of NH₃ and two alkanes, which it binds too weakly or not at all. In rev-vdW-DF2, 7 differences between them of over 0.2 eV (0.61 on average) were 25% off, and 100% had the right sign. So rev-vdW-DF2 missed our pass mark (0.2 eV and 25%, with differences under 50% off and 85% right in sign). Trends between faces are barely tested. No measured case had a halogen, a precursor or a large ligand, or was on Mo or a compound.", "That check is of clean faces. Among spectators only two values were checked, water's binding among O on Ru and CO's barrier to burning among O on Rh (with 0.44 of a layer, against the measured 0.5), and the mean absolute error was 0.18 eV (20% of the mean size) in rev-vdW-DF2, 0.33 (37%) in r²SCAN+rVV10, 0.18 (21%) in optB88-vdW and 0.27 (30%) in RPBE. These are too few for a pass.", "A lower arrangement may exist. A fragment that is no step's reactant has seldom had such a start.", "Of 161 random states and tops on covered faces, a search twice as long from another seed found one lower by over 0.1 eV for 29 (18%), by 1.12 eV at most, and only a higher one for 25. It found one for 1 of the 2 that had none.", "In 14 random cases with no spin in the narrower cells, VASP's r²SCAN+rVV10 gave the saddles' heights over their two ends within 0.008 eV of this program's on average (1.0% of their mean size), and 0.04 eV at worst."], "search": "The learned potential PET-MAD relaxed 68 starts, and then 32 changes to the lowest. Another learned potential relaxed the lowest again. DFT relaxed 3 of the proposed structures.", "reaction": "Cl(g) → Cl*", "its_energy_eV": {"covered": {"rev-vdW-DF2": -3.15, "r²SCAN+rVV10": -3.29, "optB88-vdW": -3.07, "RPBE": -2.58, "range": "0.71 eV, 23% of their mean size (0.22 eV without RPBE)", "signs": "agree"}, "clean": {"rev-vdW-DF2": -3.88, "r²SCAN+rVV10": -4.05, "optB88-vdW": -3.84, "RPBE": -3.4}}, "rise_from_the_clean_face_eV": {"rev-vdW-DF2": 0.73, "r²SCAN+rVV10": 0.75, "optB88-vdW": 0.76, "RPBE": 0.82, "range": "0.09 eV, 12% of their mean size (0.03 eV without RPBE)", "signs": "agree"}, "in_rev-vdW-DF2": {"bonded": "Cl to 2 Rh", "bonded_on_the_clean_face": "Cl to 2 Rh", "bonds_to_the_slab_Å": {"Cl1–Rh(s)": [2.35, 2.41]}, "bader_charge_e": -0.33, "work_function_eV": {"the_layer_alone": 5.71, "with_it": 5.94}, "wavenumbers_cm-1": "83 170 259", "to_the_nearest_spectators_Å": ["Cl1–O(l) 3.14", "Cl1–O(l) 3.31", "Cl1–O(l) 3.31"], "structure_Å": "Cl1 0.00 0.00 1.72; Rh(s) -1.44 0.16 -0.13; Rh(s) 0.64 -1.58 0.01; O(l) 2.51 -1.00 0.12; O(l) 0.69 2.78 0.05; O(l) -0.60 -3.04 0.54"}, "run_times": ["a search for a fragment's layers with the learned potential PET-MAD (97 atoms): 5,657 s on 16 vCPUs (AMD EPYC).", "anneals by molecular dynamics, and relaxations with a learned potential, and not DFT (80 atoms): 47 s on one shared H100.", "relaxations with a learned potential, and not DFT, 2 runs (80 to 81 atoms): 1 to 2 s each on one shared H100.", "rev-vdW-DF2 relaxation of a slab in our DFT code, 8 runs (80 to 81 atoms): 78 to 134 s each on 16 vCPUs (AMD EPYC, Intel Xeon).", "rev-vdW-DF2 single point on a slab in our DFT code, with a search for lower electronic states, 4 runs (80 to 81 atoms): 35 to 693 s each on 16 vCPUs (AMD EPYC, Intel Xeon).", "a search for a fragment's poses with the learned potential PET-MAD (73 atoms): 48 s on 16 vCPUs (AMD EPYC).", "a search for a fragment's poses among spectators with the learned potential PET-MAD (81 atoms): 270 s on 16 vCPUs (Intel Xeon).", "r²SCAN+rVV10 single point on a slab in our DFT code, with a search for lower electronic states, 2 runs (80 to 81 atoms): 164 to 655 s each on 16 vCPUs (AMD EPYC, Intel Xeon).", "optB88-vdW single point on a slab in our DFT code, with a search for lower electronic states, 2 runs (80 to 81 atoms): 43 to 143 s each on 16 vCPUs (AMD EPYC, Intel Xeon).", "RPBE single point on a slab in our DFT code, with a search for lower electronic states, 2 runs (80 to 81 atoms): 47 to 87 s each on 16 vCPUs (AMD EPYC).", "rev-vdW-DF2 force constants of an adsorbate by finite differences in our DFT code (81 atoms): 105 s on 16 vCPUs (AMD EPYC)."]}